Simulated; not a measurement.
{"property": "binding energies and charge levels of a defect pair", "host": "wurtzite GaN", "formula": "GaN", "space_group": "P6_3mc", "defect": "Sc on a site of Ga next to an interstitial Li", "symbol": "Sc_Ga–Li_i", "method": "The defects' values and the gaps are calculated by DFT, and not measured. The main ones are the hybrid HSE06's, with r²SCAN's beside them where those were obtained. The program is the DFT code, a plane-wave PAW code, at 420 eV, with one mean-value k-point in each supercell. In every functional the cell is held at r²SCAN's lattice, and the host's sites and the distances between them are r²SCAN's. At each charge r²SCAN relaxed many starts in the small cell (sites, bonds made or broken, spins and random moves), and the best of those in the main cell. HSE06 then relaxed the best few at the charges that might be stable, with further starts where a carrier might settle on one atom. Charged cells have Kumagai and Oba's correction (Phys. Rev. B 89, 195205), by our own code, with the static permittivity. Band edges are the perfect crystal's in the same functional, a hybrid's from a coarse mesh plus r²SCAN's change to a fine one, and they aren't shifted to the measured gap. As a check of the size, r²SCAN's lowest structures were relaxed again in the large cell. There is no spin–orbit coupling, dispersion term or vibrational energy. Each run's spin is collinear and fixed. Open shells with no net spin were tried only on dangling bonds in a covalent crystal, or where some moments had turned over by themselves. Holes on separate anions were mostly tried only with parallel spins, so their net spin is undecided.", "known_error": "Against 60 measured levels of pairs, most of them in Si and none a deep one in an oxide, this method's HSE06 missed by 0.09 eV on average and by at most 0.42, so close levels or spins may be in the wrong order, and 14 of the 60 came out metastable or at or beyond a band's edge. Against 18 measured binding energies HSE06 missed by 0.21 eV on average and by at most 0.74, nearly always binding too strongly. Other functionals' values weren't checked against measurements. Levels in wide-gap oxides and nitrides are probably less sure, since they move with the share of exact exchange. The large cell moved about 95% of r²SCAN's levels and bindings by 0.09 eV or less, though it tends to move a layered host's further. Searching 61 defects again, with three times the random moves, found a lower state in HSE06 for 5 of them, by 0.2 to 0.5 eV, and at 7 of 183 stable charges.", "definitions": "The two parts are nearest neighbours of their kinds of site, and an interstitial lies beside its partner or on an atom beside it. A binding energy is the separate parts' energy less the pair's, so it's positive where they attract. At a fixed charge the parts share it in the cheapest way that their counted states allow, which may leave a hole (h⁺) or an electron (e⁻) to the crystal. At a given Fermi level each has its own stable charge, and electrons come and go at that level. A neutral defect is the lowest of its neutral state and its charged ones with their carriers given to the crystal, at the band's edge or self-trapped. Each charge has the lowest sites, shape and spin that were found for it, so a level may join states on unlike sites. Levels are thermodynamic. Stable charges, structures and unlabelled values are HSE06's. A level at or just beyond an edge is of a localised state, and may lie inside the real gap, above all where HSE06's is too narrow. Another functional's values are for the same charges, from its own valence band, and may lie outside its own gap. They're left out where no such state was obtained in it, or its lowest isn't counted. A state isn't counted if a carrier has over 30% of its weight spread on the far half of the atoms, so shallow, hydrogen-like levels are missing, and such a donor or acceptor shows as charged across the gap. Nor is one in which the host breaks down at an extreme charge, by joining its anions with more holes than the parts bring or by further atoms leaving their sites, though most that have a milder charge's shape do count, as do most pairs with v_O at +2. Such states weren't searched in full. A state's energy is its cell's less the perfect cell's, with its electrons exchanged at the valence band's top and no reservoir for its atoms. Its nearest atoms are in Å from its middle. An atom's moment is the spin in its share of the cell, which can be a neighbour's dangling bond's. A small v is a vacancy.", "notes_with_values_in_HSE06_unless_they_name_another_method": [], "band_gap_eV": {"HSE06": 3.2, "r2SCAN": 2.35}, "binding_energies": {"at_fixed_charge": [{"reaction": "Sc_Ga(0) + Li_i(+1) → Sc_Ga–Li_i(+1)", "binding_eV": {"HSE06": 0.1, "r2SCAN": 0.09, "r2SCAN_in_the_large_cell": 0.1}}], "by_fermi_level_in_HSE06": [{"fermi_level": "the valence band's top", "reaction": "Sc_Ga(0) + Li_i(+1) → Sc_Ga–Li_i(+1)", "binding_eV": {"HSE06": 0.1}}, {"fermi_level": "mid-gap", "reaction": "Sc_Ga(0) + Li_i(+1) → Sc_Ga–Li_i(+1)", "binding_eV": {"HSE06": 0.1}}, {"fermi_level": "the conduction band's bottom", "reaction": "Sc_Ga(0) + Li_i(+1) → Sc_Ga–Li_i(+1)", "binding_eV": {"HSE06": 0.1}}], "between_neutral_defects_in_HSE06": {"binding_eV": {"HSE06": 0.1}, "with_their_carriers_in_the_crystal": ["Sc_Ga–Li_i(+1)", "Li_i(+1)"]}}, "stable_charges_in_HSE06": [1], "charge_transition_levels": [], "parts_alone": {"Sc_Ga": {"stable_charges_in_HSE06": [0], "charge_transition_levels": []}, "Li_i": {"stable_charges_in_HSE06": [1], "charge_transition_levels": []}}, "states": [{"method": "HSE06", "charge": 1, "stable_for_fermi_levels_eV": [0.0, 3.2], "net_spin_μB": 0, "structure": "One Li lies between the sites, with 3 N at 1.89 to 1.93 Å and 6 Ga at 2.30 to 2.41 Å. One Sc lies on a 4-fold site of Ga, with 4 N at 2.05 to 2.08 Å. Those two atoms are 3.97 Å apart.", "energy_eV": {"HSE06": 1439.392}, "of_which_Kumagai_Oba_correction_eV": 0.231, "nearest_atoms": ["Li -1.62 -0.93 -0.68", "Sc 1.62 0.93 0.68", "N -0.09 -0.05 0.02", "N -3.15 0.00 0.06", "N -1.58 -2.72 0.06", "N 1.62 2.88 0.05", "N 3.31 -0.03 0.05", "N 1.62 0.94 2.74", "Ga -3.24 0.07 -1.96", "Ga -1.55 -2.84 -1.95", "Ga 0.09 0.05 -1.96", "Ga -3.23 -1.86 0.78", "Ga 0.07 -1.88 0.77", "Ga -1.59 1.00 0.77", "N -3.13 -1.81 -2.50", "N -1.57 0.93 -2.51", "N 0.02 -1.82 -2.51"], "next_state_found": {"method": "HSE06", "higher_by_eV": {"HSE06": 0.21}, "net_spin_μB": 0, "structure": "One Li lies between the sites, with 3 N at 1.92 to 1.96 Å, 5 Ga at 2.34 to 2.40 Å and 1 Sc at 2.44 Å. One Sc lies on a 4-fold site of Ga, with 4 N at 2.00 to 2.13 Å and 1 Li at 2.44 Å. Those two atoms are 2.44 Å apart."}}], "search": {"charges_tried": [-1, 0, 1, 2, 3], "r2SCAN_relaxations_in_the_small_cell": 259, "r2SCAN_relaxations_in_the_main_cell": 17, "HSE06_relaxations": 2}, "host_crystal": {"lattice": "relaxed in r²SCAN", "primitive_cell_Å": ["3.1830 0.0000 0.0000", "-1.5915 2.7566 0.0000", "0.0000 0.0000 5.1833"], "atoms_Å": ["Ga 0.0000 1.8377 0.0001", "Ga 1.5915 0.9189 2.5917", "N 0.0000 1.8377 1.9530", "N 1.5915 0.9189 4.5447"], "static_permittivity_in_r2SCAN_xx_yy_zz": [9.6, 9.6, 10.6], "supercells": {"small": {"atoms": 72, "nearest_image_Å": 9.9}, "main": {"atoms": 156, "nearest_image_Å": 12.6, "matrix": [[3, -1, 1], [-2, -3, 2], [1, -2, -2]], "k_point": [0.23, 0.27, 0.25]}, "large": {"atoms": 312, "nearest_image_Å": 16.4}}}, "run_times": ["search of many r²SCAN relaxations, four at a time, in the small cell, 8 runs (72 to 73 atoms): 592 to 1,212 s each on 16 vCPUs (AMD EPYC).", "r²SCAN relaxation, in the main cell, 18 runs: 49 to 266 s each on 8 vCPUs (AMD EPYC).", "HSE06 band edges, in the primitive cell (4 atoms): 11 s on 32 vCPUs (AMD EPYC).", "r²SCAN band edges, in the primitive cell, 2 runs (4 atoms): 6 to 9 s each on 32 vCPUs (AMD EPYC).", "HSE06 relaxation, in the main cell, 3 runs: 6 s each on one H100.", "r²SCAN relaxation, in the large cell: 58 s on 32 vCPUs (AMD EPYC).", "r²SCAN relaxation, in the large cell: 5 s on one H100."]}